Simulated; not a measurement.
{"formula": "Cu3AsS4", "space_group": "I-42m", "property": "point defect", "of": {"defect": "interstitial S"}, "method": {"name": "r²SCAN supercell at one k-point, searched from several starting structures in PBEsol, corrected for its size, and set against HSE06's band edges", "program": "VASP 6.6.1, with our DFT code for the band edges and the permittivity, and pydefect 0.10.1 for the correction", "known_error": "This sort of defect wasn't checked systematically, but donors' levels deeper than 0.1 eV were 0.4 eV from measured ones on average, and anion vacancies' 0.6 eV; formation energies were 0.5 eV off for Schottky and Frenkel pairs, nearly all in halides, and a like calculation of neutral oxygen vacancies was 0.8 eV off; those tests had no host whose gap r²SCAN closes."}, "notes": ["Only its likeliest places were calculated, so a lower one may have been missed. Only the nearest neighbours are listed, so longer bonds may be left out.", "The remaining notes are on the crystal's structure and ground state.", "r²SCAN puts Cu's and Ag's filled d levels too high, so such a compound's gap is typically 0.6 to 1.1 eV too narrow, and can close."], "caution": "Some of these results are doubtful; see the notes after them.", "structure": {"cell": {"a": 5.259, "c": 10.481}, "sites": [["Cu", "2a", 0, 0, 0], ["Cu", "4d", 0, 0.5, 0.25], ["As", "2b", 0, 0, 0.5], ["S", "8i", 0.2531, 0.2531, 0.1258]], "relaxed_in": "r²SCAN", "starting_structure": "a calculated one from the Materials Cloud three-dimensional crystals database, as copied in the data set Massive Atomic Diversity"}, "values": {"host_band_gap_eV": 0.73, "stable_charges": [0], "further_charges_may_be_stable": true, "transition_levels": [], "formation_energy_with_fermi_level_at_valence_band_top_eV": {"0": 2.19, "-2": 4.37}, "formation_energy_with_fermi_level_in_mid_gap_eV": 2.19, "growth_for_these_energies": {"favours_the_defect": "most", "chemical_potentials_from_elements_at_0_K_eV": {"S": 0.0}, "in_equilibrium_with": ["the phases into which the crystal would decompose, in its place", "elemental S"]}}, "ground_state": {"method": "r²SCAN", "program": "our DFT code", "energy_above_hull_meV_per_atom": 22, "magnetic_order": "none"}, "notes_on_the_results": {"notes": ["Charges from 0 to −2 were calculated, in a supercell of 48 atoms whose images lie 9.8 Å apart. There, at one mean-value k-point, away from Γ, VASP relaxed nine defect structures with PBEsol, and then, with r²SCAN, the best at each charge that the defect held. A relaxation stops, often at its first step in the second functional, once it is predicted to gain under 4 meV more in the first or 8 meV in the second, and that gain is counted. One that runs out of steps may have up to 50 meV left. The size correction (after Kumagai and Oba) uses a static permittivity of 15.9 to 16.4 by axis, from our DFT code's perturbation theory with r²SCAN. That functional gives this crystal next to no gap, so the permittivity is a rough one, from a coarse k-mesh that avoids the points of high symmetry.", "Aligned by the mean electrostatic potential, HSE06's valence-band top lies 0.61 eV below r²SCAN's, and its conduction-band bottom 0.10 eV above r²SCAN's, whose gap is 0.01 eV with the supercell's settings. Since its bands meet or nearly do, r²SCAN's edges needn't be the same states as HSE06's, so whatever rests on them is rough. Unless it is said below, a deep level stays put while those edges move, so its depth changes by that edge's shift.", "The defect is neutral at every Fermi level, with no level in the gap. No negative state was found to be stable in the gap (though the crossing (0/−2) lies only 0.36 eV inside the conduction band).", "At a charge of 0, it has 1 S at 1.98 Å and 2 Cu at 2.28 Å, and one S atom has moved 0.8 Å away from it.", "At a charge of −2 it or the atoms near it can rearrange, but the best such structure that was found misses being stable by 0.72 eV where it comes nearest: it has 1 S at 2.10 Å and 1 As at 2.21 Å, and one As atom has moved 1.0 Å away from it.", "These energies put the crystal 22 meV per atom above its competing phases of other formulas, which is within the functional's error, so it is taken as level with them, which narrows the chemical potentials' range or fixes them.", "No run was made at a positive charge, since the search stops where PBEsol shows no level of the defect's own for more holes, so such a state isn't ruled out."]}, "run_times": {"this_property": ["Our DFT code, r²SCAN single point, 2 runs (8 atoms): 7 s (75 k-points) and 11 s (245 k-points) on 4 vCPUs (AMD EPYC).", "Our DFT code, r²SCAN single point with band energies, 3 runs (8 atoms, 147 k-points): from 12 s (bands at 4 k-points) to 22 s (bands at 90 k-points) on 4 vCPUs (AMD EPYC), summing to 47 s.", "Our DFT code, r²SCAN single point with band energies (8 atoms, 147 k-points, bands at 463 k-points): 17 s on 16 vCPUs (AMD EPYC).", "Our DFT code, HSE06 single point with band energies, 2 runs (8 atoms, 5×5×5 k-mesh): 54 s (bands at 3 k-points) and 58 s (bands at 4 k-points) on 16 vCPUs (AMD EPYC).", "Our DFT code, HSE06 single point (8 atoms, 5×5×5 k-mesh): 28 s on 16 vCPUs (AMD EPYC).", "Our DFT code, r²SCAN DFPT permittivity and Born charges with their ground state (8 atoms, 75 k-points): 3.4 min on 4 vCPUs (AMD EPYC).", "Our DFT code, r²SCAN DFPT Γ-point phonons with their ground state (8 atoms, 75 k-points): 24 min on 4 vCPUs (AMD EPYC).", "pydefect, finite-size charge corrections, 6 runs: 2 to 3 s each on 4 vCPUs, summing to 14 s.", "Its runs, timed or not, include those on the perfect crystal, and any on an element, but not those behind its hull of competing phases."]}}